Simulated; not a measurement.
{"formula": "Sr4Hf3SnO12", "space_group": "P-1", "property": "point defect", "of": {"defect": "La on Sr's site", "site": ["Sr", "2i", 0.4955, 0.0256, 0.2514]}, "method": {"name": "r²SCAN supercell at one k-point, searched from several starting structures in PBEsol, corrected for its size, and set against HSE06's band edges", "program": "VASP 6.6.1, with our DFT code for the band edges and the permittivity, and pydefect 0.10.1 for the correction"}, "notes": ["Charges from +1 to −1 were calculated, in a supercell of 80 atoms whose images lie 11.5 Å apart. There, at one mean-value k-point, away from Γ, VASP relaxed twelve defect structures with PBEsol, and then, with r²SCAN, the best at each charge that the defect held. A relaxation stops, often at its first step in the second functional, once it is predicted to gain under 4 meV more in the first or 8 meV in the second, and that gain is counted. One that runs out of steps may have up to 50 meV left. The size correction (after Kumagai and Oba) uses a static permittivity of 23 to 28 by axis. Of two sites it is on the one that is lowest at a charge of +1, by 0.00 eV in PBEsol. Its other charges were started only there, and on another site its levels may differ.", "Where La has a partly filled d or f shell, its levels are less sure, since r²SCAN misplaces such a shell.", "The remaining notes are on the crystal's structure and ground state.", "The gap in r²SCAN is typically 20 to 30% too narrow, by our tests."], "caution": "Some of these results are doubtful; see the notes after them.", "values": {"host_band_gap_eV": 5.93, "stable_charges": null, "transition_levels": [{"charges": "+1/0", "above_valence_band_eV": null, "below_conduction_band_eV": null}, {"charges": "0/-1", "above_valence_band_eV": null, "below_conduction_band_eV": null}], "formation_energy_with_fermi_level_at_valence_band_top_eV": {"+1": -3.2, "0": null, "-1": 7.14}, "formation_energy_with_fermi_level_in_mid_gap_eV": -0.24, "growth_for_these_energies": {"favours_the_defect": "most", "chemical_potentials_from_elements_at_0_K_eV": {"La": -4.51, "Sr": -3.13}, "in_equilibrium_with": ["elemental Sn", "solid SrHfO₃ from the Materials Project", "solid La₂O₃ from the Materials Project", "solid La₂Sn₂O₇ from the Materials Project"]}, "unpaired_electrons": {"+1": 0, "0": 1, "-1": 0}}, "structure": {"cell": {"a": 5.757, "b": 5.779, "c": 8.146, "alpha": 90.03, "beta": 90.02, "gamma": 90.03}, "sites": [["Sr", "2i", 0.0061, 0.5249, 0.2511], ["Sr", "2i", 0.4955, 0.0256, 0.2514], ["Hf", "1a", 0, 0, 0], ["Hf", "1b", 0, 0, 0.5], ["Hf", "1e", 0.5, 0.5, 0], ["Sn", "1h", 0.5, 0.5, 0.5], ["O", "2i", 0.0668, 0.0145, 0.7498], ["O", "2i", 0.215, 0.285, 0.035], ["O", "2i", 0.2227, 0.2787, 0.4638], ["O", "2i", 0.2792, 0.7775, 0.4647], ["O", "2i", 0.2851, 0.7848, 0.0346], ["O", "2i", 0.4323, 0.5134, 0.749]], "relaxed_in": "r²SCAN", "starting_structure": "a guess, made by putting other elements into another crystal's structure, and relaxing or resizing it with learned potentials"}, "ground_state": {"method": "r²SCAN", "program": "our DFT code", "energy_above_hull_meV_per_atom": 0, "magnetic_order": "none"}, "notes_on_the_results": {"notes": ["Aligned by the mean electrostatic potential, HSE06's valence-band top lies 0.75 eV below r²SCAN's, and its conduction-band bottom 0.25 eV above r²SCAN's, whose gap is 4.93 eV with the supercell's settings. These values leave out spin–orbit coupling, which hardly changes the ground state's gap. Unless it is said below, a deep level stays put while those edges move, so its depth changes by that edge's shift.", "The charges' crossing (+1/−1) lies 5.17 eV above the valence-band top.", "At a charge of +1, it has 8 O at 2.45 to 2.85 Å, where Sr had 8 O at 2.53 to 2.88 Å. At a charge of −1, it has 8 O at 2.44 to 2.97 Å, where Sr had 8 O at 2.53 to 2.88 Å. At a charge of 0 the defect has the localised electron. 38% of its orbital is on one Sn, with 43% in all on six O nearby. The Sn's 6 bonds to O, of 2.06 to 2.08 Å, lengthen by between 0.11 and 0.14 Å.", "The following capture's numbers are only for information, and aren't settled, since the energy of one of its two charges isn't. At a charge of 0 the defect can capture a hole from the valence-band top, which frees 5.03 eV. The atoms then move, by 2.3 amu^½ Å in mass-weighted distance, and give 1.44 eV to phonons, so the emission peaks at 3.58 eV. Of that relaxation, 0.34 eV is the correction for the cell's size, mostly for the ions' polarisation beyond it. The motion and its forces are only those within the cell. By the forces that set off that motion, the phonons' mean energy is 75 meV, and so the Huang–Rhys factor is 19. That makes the band 0.77 eV wide at half its height in the cold, and 0.82 eV at 300 K. The two states' parabolas cross 2.2 eV up, which is the classical barrier to capture without light. Any error in HSE06's gap passes into these energies.", "At a charge of 0 the electron is loosely trapped. In our tests such ones came out up to 1.1 eV deeper than in HSE06, so that charge's energy and levels aren't settled.", "These numbers aren't settled, and are only for information. The charges that came out stable are +1, 0 and −1. With the Fermi level at the valence-band top, the formation energy came out at 1.83 eV at a charge of 0. A localised carrier's energy is from an orbital of the distorted cell without it, and moves with its band edge from r²SCAN to HSE06. Counted from the valence-band top, the runs put the level (+1/0) at 5.03 eV and the level (0/−1) at 5.32 eV.", "O₂ is taken as no richer than at 1000 K and 1 bar, and all else is at 0 K. With the Fermi level less than 3.20 eV above the valence-band top its energy is below zero, so it would form until it had pushed the Fermi level back.", "Only the nearest neighbours are listed, so longer bonds may be left out. HSE06 often makes so wide a gap too narrow, by a few tenths of an eV or, in the widest, by over 2 eV, so levels may lie further from one edge or both than is given, and one just inside the true gap may be missed. The edges' error also passes into the formation energies of charged states, and of those with a shallow or localised carrier."], "on_the_method": {"known_error": "Twenty donors' levels were 0.15 eV from measured ones on average, but the seven deeper than 0.1 eV were 0.4 off and the worst 1.4; formation energies were 0.5 eV off for Schottky and Frenkel pairs, nearly all in halides, and a like calculation of neutral oxygen vacancies was 0.8 eV off."}}, "run_times": {"this_property": ["Our DFT code, r²SCAN single point (20 atoms, 36 k-points): 15 s on 4 vCPUs (Intel Xeon).", "Our DFT code, HSE06 single point with band energies (20 atoms, 24 k-points, bands at 2 k-points): 1.9 min on 16 vCPUs (AMD EPYC).", "Our DFT code, r²SCAN single point with band energies (20 atoms, 64 k-points, bands at 4 k-points): 11 s on 16 vCPUs (AMD EPYC).", "Our DFT code, r²SCAN DFPT Γ-point phonons, permittivity and Born charges with their ground state (20 atoms, 36 k-points, further k-points of its own for the field's response): 65 s on 16 vCPUs (AMD EPYC).", "pydefect, finite-size charge corrections, 17 runs: 2 to 3 s each on 4 vCPUs (AMD EPYC), summing to 42 s.", "Its runs, timed or not, include those on the perfect crystal, and any on an element, but not those behind its hull of competing phases."]}}